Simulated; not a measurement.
{"formula": "ScMg3Zn8", "space_group": "P3m1", "property": "electric field gradients and quadrupole couplings", "method": {"name": "r²SCAN", "program": "dft", "known_error": "In our tests on 74 crystals, 83 quadrupole couplings of various elements lay typically 10% from the measured ones, and within 25% four times in five, though small ones can be far off."}, "notes": ["The gradients are for atoms at rest. Vzz is the tensor's principal value of largest size. A coupling is the size of eQVzz/h, for the isotope's tabulated quadrupole moment Q (Stone, IAEA, INDC(NDS)-0833, 2021). A site's number counts its element's sites in the structure's order."], "caution": "Some of these results are doubtful; see the notes after them.", "structure": {"cell": {"a": 5.145, "c": 8.444}, "sites": [["Sc", "1a", 0, 0, 0], ["Mg", "1a", 0, 0, 0.3729], ["Mg", "1b", "1/3", "2/3", 0.4994], ["Mg", "1b", "1/3", "2/3", 0.8748], ["Zn", "1c", "2/3", "1/3", 0.4445], ["Zn", "1c", "2/3", "1/3", 0.9413], ["Zn", "3d", 0.4975, 0.5025, 0.1906], ["Zn", "3d", 0.8367, 0.1633, 0.6901]], "relaxed_in": "r²SCAN", "starting_structure": "a calculated one from the Materials Project"}, "values": {"sites": {"Sc": {"Vzz_1e21_V_per_m2": -0.62, "asymmetry": 0.0, "Vzz_axis": "along c (towards a neighbouring Mg)", "isotope": "45Sc", "quadrupole_coupling_size_MHz": 3.27, "highest_NQR_line_MHz": 0.701}, "Mg1": {"Vzz_1e21_V_per_m2": -0.13, "asymmetry": 0.0, "isotope": "25Mg", "quadrupole_coupling_size_MHz": 0.639, "highest_NQR_line_MHz": 0.192}, "Mg2": {"Vzz_1e21_V_per_m2": 0.29, "asymmetry": 0.0, "isotope": "25Mg", "quadrupole_coupling_size_MHz": 1.41, "highest_NQR_line_MHz": 0.422}, "Mg3": {"Vzz_1e21_V_per_m2": 0.59, "asymmetry": 0.0, "isotope": "25Mg", "quadrupole_coupling_size_MHz": 2.86, "highest_NQR_line_MHz": 0.857}, "Zn1": {"Vzz_1e21_V_per_m2": -2.94, "asymmetry": 0.0, "isotope": "67Zn", "quadrupole_coupling_size_MHz": 8.68, "highest_NQR_line_MHz": 2.6}, "Zn2": {"Vzz_1e21_V_per_m2": -0.07, "asymmetry": 0.0, "isotope": "67Zn", "quadrupole_coupling_size_MHz": 0.207, "highest_NQR_line_MHz": 0.062}, "Zn3": {"Vzz_1e21_V_per_m2": -1.31, "asymmetry": 0.86, "isotope": "67Zn", "quadrupole_coupling_size_MHz": 3.85, "highest_NQR_line_MHz": 1.04}, "Zn4": {"Vzz_1e21_V_per_m2": -2.63, "asymmetry": 0.45, "isotope": "67Zn", "quadrupole_coupling_size_MHz": 7.76, "highest_NQR_line_MHz": 2.24}}}, "ground_state": {"method": "r²SCAN", "program": "dft", "energy_above_hull_meV_per_atom": 0, "magnetic_order": "none"}, "notes_on_the_results": {"notes": ["At Sc, a coarser mesh of k-points changes the gradient by 8%.", "At Mg1, Mg2, Mg3, Zn1, Zn2, Zn3 and Zn4, a coarser mesh of k-points may change the gradient by up to a quarter, or by 0.04 × 10²¹ V/m² where it is small.", "Where the asymmetry is near 1, Vzz's sign and axis say little."]}, "run_times": {"this_property": ["r²SCAN single point with electric field gradients (12 atoms, 1,176 k-points): 22 s on 16 vCPUs (AMD EPYC).", "r²SCAN single point with electric field gradients (12 atoms, 576 k-points): 40 s on 4 vCPUs (AMD EPYC).", "Together these used 8.5 vCPU-minutes."]}}